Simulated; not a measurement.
{"formula": "La2Ga3Ge", "space_group": "Fmmm", "property": "relaxed structure and formation energy", "method": {"name": "r²SCAN", "program": "dft", "known_error": "On alloys and other crystals with few anions or none in our tests, it missed measured formation enthalpies by 0.05 eV per atom and volumes by 1.5% on average. Its competing phases and elements may have used any of our builds. Put on one zero, their energies agreed within 0.13 meV per atom in nine of ten, but about one magnetic run in fifty ended in another state."}, "notes": ["A learned potential took the relaxation's first steps, and DFT finished it. No distortion of lower symmetry was looked for, except any that an order of spins or orbitals brings, so the crystal may be unstable against one.", "The hull is built from a list of measured and predicted phases of these elements, in the same method. Most of those were relaxed by a learned potential and then loosely by DFT, which in a few left the potential's cell as it was.", "The states at the Fermi level are averaged over about 0.1 eV.", "A label such as La1 counts that element's sites, in the structure's order.", "The formation energy is relative to double hcp La, α-Ga and diamond Ge."], "structure": {"cell": {"a": 8.517, "b": 8.986, "c": 14.745}, "sites": [["La", "8f", 0.25, 0.25, 0.25], ["La", "8h", 0, 0.2464, 0], ["Ga", "8i", 0, 0, 0.3344], ["Ga", "16n", 0.2477, 0, 0.417], ["Ge", "8i", 0, 0, 0.1672]], "relaxed_in": "r²SCAN", "before_relaxation": {"source": "a calculated one from the Alexandria database", "space_group": "Fmmm", "cell": {"a": 8.615, "b": 8.86, "c": 14.901}, "sites": [["La", "8f", 0.25, 0.25, 0.25], ["La", "8h", 0, 0.2458, 0], ["Ga", "8i", 0, 0, 0.3345], ["Ga", "16n", 0.2476, 0, 0.4169], ["Ge", "8i", 0, 0, 0.1672]]}}, "values": {"formation_energy_eV_per_atom": -0.853, "energy_above_hull_meV_per_atom": 0, "cohesive_energy_eV_per_atom": 4.23, "band_gap_eV": 0.0, "states_at_fermi_level_per_eV_per_atom": 0.36, "unenhanced_sommerfeld_coefficient_mJ_per_K2_per_mol_of_atoms": 0.86, "density_g_per_cm3": 6.59, "volume_Å3_per_atom": 23.51, "magnetic_order": "none", "dimensions_of_bonding": 3, "is_polar": false, "nearest_neighbours_Å": {"Ga–Ga": 2.44, "Ga–Ge": 2.47, "La–Ge": 3.31}, "neighbours": {"La1": "4 Ge at 3.33 Å and 8 Ga (4 at 3.33 and 4 at 3.34 Å)", "La2": "2 Ge at 3.31 Å and 10 Ga (4 at 3.32 and 6 at 3.34 Å)", "Ga1": "2 Ga at 2.44 Å, 1 Ge at 2.47 Å and 6 La at 3.34 Å", "Ga2": "2 Ga at 2.44 and 2.45 Å, 1 Ge at 2.48 Å and 6 La (2 at 3.32, 2 at 3.33 and 2 at 3.34 Å)", "Ge": "3 Ga (1 at 2.47 and 2 at 2.48 Å) and 6 La (2 at 3.31 and 4 at 3.33 Å)"}, "lowest_mixture_of_other_formulas": [{"formula": "La3Ga4Ge2", "space_group": "C2/m", "share_of_atoms": 0.75, "formation_energy_eV_per_atom": -0.855, "structure_is_from": "Alexandria"}, {"formula": "LaGa2", "space_group": "P6/mmm", "share_of_atoms": 0.25, "formation_energy_eV_per_atom": -0.819, "structure_is_from": "the Materials Project"}], "energy_above_that_mixture_meV_per_atom": -7}, "notes_on_the_results": {"notes": ["Another structure of this formula, one from Alexandria in space group Pmm2, lies 3 meV per atom above the crystal, which counts as a tie, and has nearly the same volume.", "No lower state came from starting with parallel or opposed spins."]}, "run_times": {"relaxation_and_ground_state": ["The learned potential PET-MAD, first guess at the structure, which DFT may not use (12 atoms): 11 s on 4 vCPUs (AMD EPYC).", "r²SCAN single point, 6 runs (12 atoms): from 14 s (128 k-points, light settings) to 30 s (128 k-points, spin-polarised, light settings) on 4 vCPUs (AMD EPYC), summing to 2.3 min.", "r²SCAN single point, 5 runs: from 10 s (12 atoms, 360 k-points) to 21 s (24 atoms, 64 k-points, spin-polarised, light settings) on 16 vCPUs (AMD EPYC), summing to 66 s.", "r²SCAN relaxation, 2 runs (12 atoms, 4 steps): 8 s (147 k-points) and 15 s (360 k-points) on 16 vCPUs (AMD EPYC).", "r²SCAN single point with band energies (12 atoms, 189 k-points, bands at 160 k-points): 18 s on 16 vCPUs (AMD EPYC).", "Together these used 39 vCPU-minutes."]}}